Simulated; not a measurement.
{"formula": "Mn2P2O7", "space_group": "C2/m", "property": "electric field gradients and quadrupole couplings", "method": {"name": "r²SCAN+U (U = 1.7 eV on Mn)", "program": "dft", "known_error": "In our tests on 74 crystals, none a known magnet or with a U, 83 quadrupole couplings lay typically 10% from the measured ones, but small ones can be far off, and in four salts with nearly degenerate d orbitals Fe's Mössbauer splittings were mostly 1.6 to 3 times too large."}, "notes": ["The gradients are for atoms at rest. Vzz is the tensor's principal value of largest size. A coupling is the size of eQVzz/h, for the isotope's tabulated quadrupole moment Q (Stone, IAEA, INDC(NDS)-0833, 2021). A site's number counts its element's sites in the structure's order.", "The gradients are those of the magnetic state, whose order, uneven filling of the orbitals or slight distortion can give a site a gradient or an asymmetry that the structure's symmetry forbids. Where it makes a site's atoms differ, the largest is given. An NQR line leaves out the hyperfine field of that order, which would split it.", "The remaining notes are on the crystal's structure and ground state.", "In our tests on oxides of divalent Mn or Ni, the gap in r²SCAN with a U was mostly too narrow, by up to 1.8 eV.", "r²SCAN+U can choose the wrong magnetic order, or give one to a crystal that really has none."], "values": {"sites": {"Mn": {"Vzz_1e21_V_per_m2": 4.51, "asymmetry": 0.13, "Vzz_axis": "at 89° to its shortest bond (to O)", "isotope": "55Mn", "quadrupole_coupling_size_MHz": 36.0, "highest_NQR_line_MHz": 10.8}, "P": {"Vzz_1e21_V_per_m2": 6.59, "asymmetry": 0.06}, "O1": {"Vzz_1e21_V_per_m2": 15.7, "asymmetry": 0.07, "isotope": "17O", "quadrupole_coupling_size_MHz": 9.73, "highest_NQR_line_MHz": 2.92}, "O2": {"Vzz_1e21_V_per_m2": 9.49, "asymmetry": 0.49, "isotope": "17O", "quadrupole_coupling_size_MHz": 5.87, "highest_NQR_line_MHz": 1.69}, "O3": {"Vzz_1e21_V_per_m2": 9.24, "asymmetry": 0.52, "isotope": "17O", "quadrupole_coupling_size_MHz": 5.72, "highest_NQR_line_MHz": 1.64}}}, "structure": {"cell": {"a": 6.646, "b": 8.599, "c": 4.55, "beta": 102.64}, "sites": [["Mn", "4g", 0, 0.3086, 0], ["P", "4i", 0.2167, 0, 0.4089], ["O", "2c", 0, 0, 0.5], ["O", "4i", 0.3733, 0, 0.7078], ["O", "8j", 0.226, 0.1472, 0.2257]], "relaxed_in": "r²SCAN+U (U = 1.7 eV on Mn)", "starting_structure": "a calculated one from the Materials Project"}, "ground_state": {"method": "r²SCAN+U", "program": "dft", "energy_above_hull_meV_per_atom": 0, "magnetic_order": "antiferromagnetic"}, "notes_on_the_results": {"notes": ["By Löwdin's projections, Mn's d orbitals hold 5.19 electrons, and dxy + dx²−y² − (dxz + dyz)/2 − dz² is +0.02, with z along the axis of Vzz. These counts move charge from anions to cations, so they compare only between sites with like neighbours, and to about 0.03 electron. A positive imbalance makes Vzz more positive, but uneven p orbitals, which aren't counted, often outweigh it."]}, "run_times": {"this_property": ["r²SCAN+U single point with electric field gradients (22 atoms, 162 k-points, spin-polarised): 13 s on 16 vCPUs (AMD EPYC).", "r²SCAN+U single point (22 atoms, 162 k-points, spin-polarised): 22 s on 16 vCPUs (AMD EPYC).", "Together these used 9.3 vCPU-minutes."]}}